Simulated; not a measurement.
{"compound": "AlCl3", "formula": "AlCl3", "g_per_mol": 133.3, "ligands_with_charges_guessed_from_their_bond_lengths": {"Cl": "[Cl-]"}, "crystal": "The start is a measured structure (Troyanov, 1992, Zhurnal Neorganicheskoi Khimii 37 266; COD 1535669). As it's used here, it's in C2/m and is made of endless layers, with 2 AlCl3 in a primitive cell.", "method": "Plane-wave PAW DFT in VASP 6.6.1, at 520 eV, without spin–orbit coupling. rev-vdW-DF2 relaxed the crystal, with its cell and in its starting symmetry unless a mode at Γ proved clearly unstable, and the free molecule. r²SCAN-D4, r²SCAN+rVV10 and, in all but the dearest crystals, PBE0-D4 are single points on those structures. The compound is taken to stay this crystal and to evaporate whole: melting, other crystal forms, the loss of a ligand and decomposition weren't calculated, so a value doesn't show that it can be sublimed. Each molecule is in a cube that keeps it over 9 Å from its images, with a dipole correction. The crystal's k-mesh is 3×3×3 for its energies, in a primitive cell of 5.9×5.9×6.1 Å. PBE0's exact exchange is cut off at 7 Å in both phases. No other size of molecule was tried in the vapour. Every method shares rev-vdW-DF2's harmonic vibrations. The crystal has no thermal expansion or disorder, which overstates the entropy of sublimation and the pressure. The gas is ideal, with one conformer and any mirror image. Above its melting point the real pressure is the liquid's, which is lower. The vibrations come from finite differences, of 0.015 Å in the gas and 0.015 Å in the crystal, in a cell of 64 atoms at one k-point, with Phonopy and no dipole–dipole correction. Imaginary modes count as real, and none as under 8 cm⁻¹.", "known_errors": ["In a check against measurements, rev-vdW-DF2 met our marks for enthalpies and temperatures, but missed our mark for changes between like compounds. They're mostly halides, carbonyls, cyclopentadienyls and β-diketonates, with no amide or alkoxide. Some vibrations, single points and gases' shapes were redone after its first scores.", "On 69 measured crystals the enthalpy's mean error was 13% in rev-vdW-DF2, 13% in r²SCAN-D4, 19% in r²SCAN+rVV10 and 11% in PBE0-D4, with biases of +8%, +3%, +17% and +3%. Part of that is the measurements', as two of one compound differ by 13% on average, in the 39 that have several. In rev-vdW-DF2 the change between 92 like pairs was off by 14 kJ/mol (81% of its mean size), with the right sign in 40 of the 53 changes of 10 kJ/mol or more.", "On 29, the kelvins at which a measured pressure is reached were off by 8%, 12%, 8% and 12%, in that order of methods, and the pressures by a mean 1.0, 1.6, 1.0 and 1.7 powers of ten. For the 16 metal-organics, hypothetical packings included, log10 of the calculated pressure over the measured one averaged +1.2, +1.9, +0.1 and +2.4, and 9 M(acac)3's entropies of sublimation were 12 to 20% too high, which r²SCAN+rVV10's high enthalpies offset.", "Hypothetical packings were off by 24% in 25 enthalpies and 15% in 6 temperatures, in rev-vdW-DF2. The worst temperature, ZrBr4's, was off by -44%.", "A second DFT program, our DFT code, repeated 44 early crystals' static energies on the same structures. It differed by a mean 1.5% in r²SCAN+rVV10, but was always lower in rev-vdW-DF2: by 4 to 7% for compounds with carbon, and by up to 18% for halides.", "In small crystals, 680 eV (six tested) or finer grids (five) moved the static energies by 0.6% at most. Another 3 Å on the least vacuum and the mesh's least repeat (eleven) moved them by up to 0.3%, or 2% in SbI3. A larger cell for the vibrations moved six crystals' entropies by up to 1.6%, and their lowest optical modes by up to 7%, but in 39 whose first cell had forces of over 0.04 eV/Å it moved the entropy by up to 6%, and in 17 of those a low mode by 10 to 58%. ", "For a random 30 early molecules of over 35 atoms, a longer search of the gas's shapes, from another seed, gained at most 0.6 kJ/mol (0.3% of the static energy). "], "spin": {"net_unpaired_electrons": "0", "about": "No other spin of the crystal's own molecule was calculated."}, "sublimation": [{"change": "AlCl3, crystal → AlCl3, gas", "static_energy_kJ_per_mol": {"rev-vdW-DF2": 129.3, "r²SCAN-D4": 126.8, "r²SCAN+rVV10": 136.5, "PBE0-D4": 136.3, "range": "9.7 kJ/mol, 7% of their mean size"}, "enthalpy_at_298_K_kJ_per_mol": {"rev-vdW-DF2": 125.0, "r²SCAN-D4": 122.5, "r²SCAN+rVV10": 132.2, "PBE0-D4": 132.1, "range": "9.7 kJ/mol, 8% of their mean size"}, "entropy_at_298_K_and_1_bar_J_per_mol_K": 203, "zero_point_change_kJ_per_mol": -3.8}, {"change": "2 AlCl3, crystal → Al2Cl6 (the dimer), gas", "static_energy_kJ_per_mol": {"rev-vdW-DF2": 133.7, "r²SCAN-D4": 117.9, "r²SCAN+rVV10": 134.1, "PBE0-D4": 137.2, "range": "19.3 kJ/mol, 15% of their mean size"}, "enthalpy_at_298_K_kJ_per_mol": {"rev-vdW-DF2": 129.9, "r²SCAN-D4": 114.1, "r²SCAN+rVV10": 130.3, "PBE0-D4": 133.4, "range": "19.3 kJ/mol, 15% of their mean size"}, "entropy_at_298_K_and_1_bar_J_per_mol_K": 257, "zero_point_change_kJ_per_mol": -4.2}], "vapour_pressure_over_the_crystal": {"°C": [25, 100, 150, 200], "log10_Pa": {"r²SCAN-D4": [-1.6, 2.4, 5.7], "r²SCAN+rVV10": [-4.4, 0.1, 3.9], "PBE0-D4": [-5.0, -0.3, 1.9, 3.6]}, "K_at_which_it_is_133_Pa_(1_Torr)": {"rev-vdW-DF2": 418, "r²SCAN-D4": 367, "r²SCAN+rVV10": 419, "PBE0-D4": 429, "range": "62 K, 15% of their mean size"}, "share_of_the_molecules_there": {"AlCl3": {"rev-vdW-DF2": 0.0067, "r²SCAN-D4": 0.00011, "r²SCAN+rVV10": 0.00095, "PBE0-D4": 0.0024}, "Al2Cl6 (the dimer)": {"rev-vdW-DF2": 0.99, "r²SCAN-D4": 1.0, "r²SCAN+rVV10": 1.0, "PBE0-D4": 1.0}}}, "parts_of_the_first_static_energy_kJ_per_mol": {"the_D4_term_of_r²SCAN-D4": 30.4, "the_D4_term_of_PBE0-D4": 69.6}, "in_rev-vdW-DF2": {"crystal": {"density_g_per_cm3": 2.49, "lowest_optical_modes_at_Γ_cm-1": "113 116 137 167 168 169 172 192 196 239 240 246", "space_group": "C2/m", "hall_symbol": "-C 2y", "cell_Å_and_degrees": [5.943, 10.289, 6.132, 90.0, 108.426, 90.0], "fractional_sites": "Cl 0.2478 0.1779 0.7718; Cl 0.2177 0.0000 0.2305; Al 0.5000 0.6665 0.0000"}, "gas": {"AlCl3": {"search": "The learned potential OrbMol-v2 relaxed 24 shaken starts, with its groups turned and its ligands swung about the metal. DFT relaxed the shape that it has in the crystal's start, and the potential's lowest. They ended within 0.3 kJ/mol.", "net_unpaired_electrons": 0, "ligand_atoms_at_bonding_distance": "Al has 3 Cl", "dipole_D": 0.0, "symmetry_within_0.3_Å": {"symmetry_number": 6}, "lowest_modes_cm-1": "140 140 194 370 603 603", "structure_Å": "Cl -0.714 1.682 -0.991; Cl -0.982 -0.705 1.691; Cl 1.696 -0.977 -0.700; Al 0.000 0.000 0.000"}, "Al2Cl6 (the dimer)": {"search": "The learned potential OrbMol-v2 relaxed 32 shaken starts, with its groups turned and its ligands swung about the metal. DFT relaxed the shape that it has in the crystal's start, and the potential's lowest. They ended within 0.3 kJ/mol.", "net_unpaired_electrons": 0, "ligand_atoms_at_bonding_distance": "Al has 4 Cl (×2)", "dipole_D": 0.0, "symmetry_within_0.3_Å": {"symmetry_number": 4}, "lowest_modes_cm-1": "15 61 90 109 113 126 133 159 163 208 271 305", "structure_Å": "Cl 1.171 2.246 -1.917; Cl 2.274 1.630 1.504; Cl -1.171 -2.246 1.917; Cl -2.274 -1.630 -1.504; Cl -1.118 1.052 0.550; Cl 1.118 -1.052 -0.550; Al 1.054 1.186 -0.126; Al -1.054 -1.186 0.126"}}}, "run_times": ["rev-vdW-DF2 relaxation of a crystal and its cell in VASP (8 atoms): 79 s on 16 vCPUs (AMD EPYC).", "rev-vdW-DF2 force constants of a crystal by finite differences in VASP (64 atoms): 394 s on 16 vCPUs (AMD EPYC).", "phonons and free energies from the force constants, in Phonopy (8 atoms): 3 s on 4 vCPUs (AMD EPYC).", "single points on a crystal, up to r²SCAN+rVV10, in VASP (8 atoms): 57 s on 16 vCPUs (AMD EPYC).", "single points on a crystal, up to PBE0, in VASP (8 atoms): 212 s on 16 vCPUs (AMD EPYC).", "a search of a molecule's shapes, with the learned potential OrbMol-v2, 2 runs (4 to 8 atoms): 14 to 22 s each on 8 vCPUs (AMD EPYC).", "rev-vdW-DF2 relaxation of a molecule in VASP, 4 runs (4 to 8 atoms): 129 to 311 s each on 16 vCPUs (AMD EPYC).", "rev-vdW-DF2 force constants of a molecule by finite differences in VASP, 2 runs (4 to 8 atoms): 332 to 473 s each on 16 vCPUs (AMD EPYC, Intel Xeon).", "single points on a molecule, up to r²SCAN+rVV10, in VASP, 2 runs (4 to 8 atoms): 186 to 189 s each on 16 vCPUs (AMD EPYC).", "single points on a molecule, up to PBE0, in VASP, 2 runs (4 to 8 atoms): 75 to 82 s each on 16 vCPUs (AMD EPYC, Intel Xeon)."]}